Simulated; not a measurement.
{"formula": "InBi5", "space_group": "Cmmm", "property": "plasma frequency and Fermi velocity", "method": {"name": "r²SCAN+rVV10", "program": "The DFT code and BoltzTraP2 26.3.1", "known_error": "In our tests on 28 metals, its plasma frequencies missed the measured ones by 13% in the median and were mostly too high, most of all in the magnets Fe and FeSn, at 1.7 and 2.6 times the measured."}, "notes": ["BoltzTraP2 interpolated the bands from 10062 irreducible k-points. The sums over the Fermi surface are at 300 K, without spin–orbit coupling. The plasma frequency is Drude's, unscreened. All electrons are taken to have one mean free path λ, which isn't calculated. Correlations that make electrons heavier are left out."], "caution": "The crystal's structure or ground state is in some doubt; see the notes after the results.", "values": {"plasma_frequency_eV": 6.33, "rms_fermi_velocity_1e5_m_per_s": 9.06, "resistivity_times_mean_free_path_1e-16_ohm_m2": 11.8, "lowest_plasma_frequency_eV": 5.59, "highest_plasma_frequency_eV": 6.7, "resistivity_times_mean_free_path_along_best_axis_1e-16_ohm_m2": 10.8, "resistivity_times_mean_free_path_along_worst_axis_1e-16_ohm_m2": 14.5}, "structure": {"cell": {"a": 5.263, "b": 17.145, "c": 4.099}, "sites": [["In", "2a", 0, 0, 0], ["Bi", "2c", 0.5, 0, 0.5], ["Bi", "4i", 0, 0.3494, 0], ["Bi", "4j", 0, 0.1885, 0.5]], "relaxed_in": "r²SCAN+rVV10", "starting_structure": "a calculated one from the Alexandria database"}, "ground_state": {"method": "r²SCAN+rVV10", "program": "dft", "energy_above_hull_meV_per_atom": 163, "magnetic_order": "none"}, "notes_on_the_results": {"notes": ["The plasma frequency is 6.70 eV along a, 6.64 along c and 5.59 along b, with a root mean square of 6.33. On their own k-mesh, these sums have 0.58 states per eV and atom at the Fermi level.", "The resistivity times λ is 10.8 × 10⁻¹⁶ Ω m² along a, 10.9 along c and 14.5 along b, with a harmonic mean of 11.8.", "The remaining notes are on the crystal's structure and ground state.", "Started from a learned potential's guess instead, DFT relaxes the crystal into another form, with space group Cmmm and 31.86 Å³ per atom, which is 7 meV per atom lower, and which the energy above the hull doesn't count."]}, "run_times": {"this_property": ["r²SCAN+rVV10 single point with band energies (6 atoms, 280 k-points, bands at 79 k-points): 15 s on 4 vCPUs (Intel Xeon).", "r²SCAN+rVV10 single point with band energies, 14 runs (6 atoms, 280 k-points): from 5 s (bands at 204 k-points) to 68 s (bands at 2,516 k-points) on 16 vCPUs, summing to 5.9 min.", "BoltzTraP2, band interpolation and Boltzmann transport, 4 runs (6 atoms): from 13 s (8 bands, 79 irreducible k-points) to 26 s (8 bands, 1,313 irreducible k-points) on 4 vCPUs (AMD EPYC), summing to 82 s.", "BoltzTraP2, band interpolation and Boltzmann transport, 2 runs (6 atoms, 8 bands): 40 s (3,553 irreducible k-points) and 5.7 min (10,062 irreducible k-points) on 32 vCPUs.", "Together these used 5.1 vCPU-hours."]}}